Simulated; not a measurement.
{"molecule": "Sr(OH)", "what": "The cross section and rate for the ionisation of hydroxostrontium by electrons, with its polarisability, in the gas", "formula": "HOSr", "ligands": {"OH": "hydroxo"}, "about": "Each species is calculated as one molecule in vacuum, in its lowest form found. Molecules are chosen to fill series, and some have never been made.", "series": ["The ions of M(OH), in the gas", "The ions of SrX, in the gas"], "method": {"structure": "The lowest form found of the neutral, a doublet, from starts that the learned potential OrbMol-v2 proposed. It was relaxed in ωB97X-D3(BJ), in PySCF.", "cross_section": "The binary-encounter-Bethe (BEB) model of Kim and Rudd (Phys. Rev. A 50, 3954), a formula with no fitted constant, on the binding and kinetic energies of Hartree–Fock orbitals from PySCF 2.15.1. Those are in def2-TZVP. The level with the largest share (93%) of the orbital that ωB97X-D3(BJ)'s ion lacks is moved to ωB97M-V's vertical ionisation energy, as is any that lies above that, and the others keep Hartree–Fock's energies, which are often too deep. The rates depend strongly on those levels, so they're rougher than the peak. It's the total over all the ions that a collision gives, but leaves out excitation followed by autoionisation. Orbitals of like energies are listed together. Atoms beyond Ne have that basis uncontracted, and SBKJC core potentials, after Huo and Kim (Chem. Phys. Lett. 319, 576). Ionisation from those cores is left out.", "on_G₀W₀'s_levels": "The same sum, on ωB97X-D3(BJ)'s orbitals in that basis, with their binding energies from PySCF's G₀W₀ (density-fitted, by analytic continuation), and with no level moved. Each estimates a band of the photoelectron spectrum, without spin–orbit coupling, though beyond about 20 eV a real band often breaks up into satellites. Levels that DFT puts deeper than 40 eV only keep DFT's energies, and are marked so. A level's make-up is Löwdin's, in the free atoms' orbitals. Each spin has levels of its own, which only roughly stand for the ion's multiplets.", "dipole_and_polarisability": "ωB97M-V without its VV10 term, in PySCF, with all electrons in x2c-TZVPPall and diffuse functions. The polarisability is the electronic part alone, from the dipole in small static fields."}, "checks_against_measurements": ["On 13 measured peak cross sections of main-group molecules (etchants, CO2 and halides of Si, Ga, Ge and Sn), BEB on Hartree–Fock's levels is off by a mean of 1.54 Å² (20.6%), and it misses the limits that were set beforehand (20% in values, 50% in their differences, and 85% of those with the right sign). Its mean signed error is -9.8%, and its largest is 3.71 Å². Its differences between related molecules are 38% off, and 10 of the 11 that are clearly not zero have the right sign. On those 13, BEB on G₀W₀'s levels is off by 22.7%, and misses the limits too. On 7 more (alcohols, oxides of nitrogen and C2H2), which are too few to judge, the two are off by 12.5% and 20.6%, or 16.1% and 19.5% with a rough value for SiMe4.", "The rates, and the cross sections away from the peak, aren't checked.", "On 240 measured photoelectron bands up to 20 eV, of 50 small closed-shell molecules with no metal (matched in order), G₀W₀ is off by a mean of 0.24 eV (1.6%) and at most 1.0 eV, which passes the limit of 3% that was set beforehand. On 58 measured first bands of closed shells, many with heavy atoms, G₀W₀ is off by a mean of 0.15 eV (1.3%) and at most 0.5 eV, which passes the limit of 3% that was set beforehand. Radicals' aren't checked.", "On 16 measured polarisabilities (of hydrides, halides, three metallocenes and OsO4), ωB97M-V is off by a mean of 0.31 Å³ (3.6%), which passes the limit of 6% that was set beforehand, as do its trends. It had no case like this one, so this counts as unchecked."], "vertical_ionisation_energy_eV": {"ωB97M-V": 5.06, "PBE0-D3(BJ)": 5.2, "r²SCAN-D4": 5.09, "B2GP-PLYP-D3(BJ)": 5.18, "CCSD(T)": 5.17}, "Hartree–Fock_orbitals_[binding_eV,kinetic_eV,electrons]": [[5.2, 2.6, 1, "moved to the ionisation energy"], [11.1, 54.5, 4], [15.6, 52.0, 2], [32.6, 73.0, 2], [556.7, 794.5, 2]], "BEB_cross_section_Å²": {"8 eV": 2.69, "10 eV": 3.78, "12 eV": 4.57, "15 eV": 5.53, "20 eV": 6.53, "30 eV": 7.28, "50 eV": 7.29, "70 eV": 6.86, "100 eV": 6.15, "200 eV": 4.48, "500 eV": 2.5, "1000 eV": 1.49}, "its_peak": {"eV": 39, "Å²": 7.4}, "BEB_rate_coefficient_for_Maxwellian_electrons_m³_per_s": {"kT = 2 eV": {"value": 5.5e-15, "with_the_methods'_highest_and_lowest_ionisation_energies": [4.9e-15, 5.5e-15]}, "kT = 3 eV": {"value": 1.6e-14, "with_the_methods'_highest_and_lowest_ionisation_energies": [1.5e-14, 1.6e-14]}, "kT = 5 eV": {"value": 4.4e-14, "with_the_methods'_highest_and_lowest_ionisation_energies": [4.1e-14, 4.4e-14]}, "kT = 10 eV": {"value": 1.1e-13, "with_the_methods'_highest_and_lowest_ionisation_energies": [1e-13, 1.1e-13]}}, "on_G₀W₀'s_levels": {"G₀W₀_levels_[binding_eV,kinetic_eV,electrons,make-up]": [[5.4, 2.8, 1, "83% Sr 5s"], [9.8, 55.1, 4, "97% O 2p"], [14.4, 53.8, 2, "74% O 2p"], [27.9, 73.6, 2, "78% O 2s"], [520.4, 793.9, 2, "100% O 1s", "DFT's"]], "BEB_cross_section_Å²": {"8 eV": 2.07, "10 eV": 3.13, "12 eV": 4.16, "15 eV": 5.27, "20 eV": 6.48, "30 eV": 7.44, "50 eV": 7.64, "70 eV": 7.26, "100 eV": 6.56, "200 eV": 4.81, "500 eV": 2.7, "1000 eV": 1.61}, "its_peak": {"eV": 42, "Å²": 7.69}, "BEB_rate_coefficient_for_Maxwellian_electrons_m³_per_s": {"kT = 2 eV": 4.2e-15, "kT = 3 eV": 1.4e-14, "kT = 5 eV": 4e-14, "kT = 10 eV": 1e-13}, "agreement": "Its first level, at 5.38 eV, is 6% above ωB97M-V's vertical ionisation energy. Its peak is 4% above that on Hartree–Fock's levels, and its rate at kT = 3 eV is 16% below theirs."}, "in_ωB97M-V": {"dipole_moment_D": 1.39, "mean_polarisability_Å³": 25.4}, "atoms_in_ωB97X-D3(BJ)_Å": "Sr 0.000 0.000 0.000; O -0.438 1.381 -1.545; H -0.634 1.999 -2.245", "run_times": ["ωB97X-D3(BJ) relaxations of a neutral species, with its vibrations, and its single points in four functionals and with spin–orbit coupling, and its ions at that structure, its Hartree–Fock orbitals and its dipole in small fields, in PySCF (3 atoms): 114 s on 4 vCPUs (AMD EPYC).", "ωB97X-D3(BJ) single points of a neutral and its cation, with the neutral's Hartree–Fock orbitals and G0W0 levels, in PySCF (3 atoms): 12 s on 4 vCPUs (AMD EPYC)."]}